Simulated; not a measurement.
{"formula": "Tb2Co(SO4)2(TeO3)2", "space_group": "P-1", "property": "Bader charges", "method": {"name": "r²SCAN+U (U = 2.3 eV on Co), with Bader's analysis of the density", "program": "our DFT code", "known_error": "In our tests on ten compounds of lanthanides with 4f in the core, our DFT code's charge on the lanthanide was 0.03 to 0.08 e higher than VASP's, and no other element's differed by more."}, "notes": ["Sites are numbered by element in the order of the structure's list, and are given only where an element's atoms differ by 0.05 e or more.", "A Bader charge is not an oxidation state: in a salt it's usually smaller, and in an alloy it also counts how the atoms share the space.", "Our own script averages the atoms' charges, and gives any maximum of the density on a bond between two like atoms of a non-metal or metalloid to those atoms.", "The values leave out spin–orbit coupling.", "The remaining notes are on the crystal's structure and ground state.", "Tb is calculated as trivalent, with its 4f electrons held in the core, so their moment and levels are left out. Its PAW file is pslibrary's, regenerated with an added f projector that was set by agreement with VASP.", "Tb's filled 4f level can really lie above the anions' bands, and narrow the gap greatly.", "VASP's runs for spin–orbit coupling didn't start from the ground state's filling of the orbitals, and with a U they may have ended in others.", "In our tests on oxides, the gap in r²SCAN with a U missed measured ones by 0.5 eV on average, and was about as often too wide as too narrow.", "The ground state's values with spin–orbit coupling are our DFT code's without it, plus the changes that VASP finds in r²SCAN+U, since our DFT code can't add it with our PAW files that hold 4f electrons in the core.", "r²SCAN+U can choose the wrong magnetic order, or give one to a crystal that really has none."], "caution": "The crystal's structure or ground state is in some doubt; see the notes after the results.", "values": {"mean_charges_e": {"Tb": 2.32, "Co": 1.45, "Te": 2.41, "S": 4.09, "O": -1.36}, "charges_of_unlike_sites_e": {"O1": -1.42, "O2": -1.42, "O3": -1.44, "O4": -1.28, "O5": -1.27, "O6": -1.28, "O7": -1.44}, "mean_basin_volumes_Å3": {"Tb": 13.6, "Co": 8.8, "Te": 19.2, "S": 3.5, "O": 14.7}}, "structure": {"cell": {"a": 5.269, "b": 7.822, "c": 8.103, "alpha": 64.55, "beta": 72.84, "gamma": 85.87}, "sites": [["Tb", "2i", 0.0797, 0.251, 0.5181], ["Co", "1a", 0, 0, 0], ["Te", "2i", 0.4846, 0.727, 0.161], ["S", "2i", 0.2336, 0.7542, 0.7496], ["O", "2i", 0.0962, 0.593, 0.7558], ["O", "2i", 0.1288, 0.7745, 0.9292], ["O", "2i", 0.1785, 0.924, 0.5868], ["O", "2i", 0.2511, 0.5608, 0.3955], ["O", "2i", 0.2524, 0.9222, 0.1687], ["O", "2i", 0.2764, 0.1938, 0.7498], ["O", "2i", 0.4784, 0.2694, 0.2858]], "relaxed_in": "r²SCAN+U (U = 2.3 eV on Co)", "starting_structure": "a calculated one from the Materials Project"}, "ground_state": {"method": "r²SCAN+U", "program": "our DFT code", "energy_above_hull_meV_per_atom": 0, "magnetic_order_without_4f_moments": "ferromagnetic", "kind_of_order_is_decided_in_this_method": false}, "notes_on_the_results": {"notes": ["The remaining notes are on the crystal's structure and ground state.", "The magnetic order is undecided, since the lowest states are too close to rank with confidence.", "The gap depends on the order: in r²SCAN+U and on the same k-points, another state, with opposed spins and no net moment, has a gap that is 0.06 eV wider."]}, "run_times": {"this_property": ["Our DFT code, r²SCAN+U single point with Bader charges (21 atoms, 160 k-points, spin-polarised): 66 s on 16 vCPUs (AMD EPYC)."]}}